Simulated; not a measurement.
{"formula": "Ta3N5", "space_group": "Cmcm", "property": "the gap and the moments in a hybrid functional", "method": {"name": "a hybrid functional, starting from the crystal as relaxed in r²SCAN", "program": "dft", "settings": {"hybrid": "PBE0"}, "run_in": "PBE0", "as_run": ["The DFT code calculated the crystal as relaxed in r²SCAN, with no atom moved, in PBE0, which has 25% exact exchange at every range, with the rest of exchange and correlation from PBE."], "in_general": "Bands and any moments are made self-consistent in the hybrid from the ground state's magnetic order, with atoms held and without spin–orbit coupling. The less a crystal screens, the more exact exchange it needs. In our tests against 125 nonmagnetic solids' measured gaps, HSE06 was mostly nearer where PBE0 gave under 5 eV, which averaged 0.5 too wide. PBE0 was nearer above. Beyond 6.5 eV both fell short. The DFT code gives the levels and the moments, and our own scripts find the band edges among them."}, "notes": ["The DFT code calculated the crystal as relaxed in r²SCAN, with no atom moved, in PBE0, which has 25% exact exchange at every range, with the rest of exchange and correlation from PBE."], "structure": {"cell": {"a": 3.873, "b": 10.261, "c": 10.296}, "sites": [["Ta", "4c", 0, 0.1968, 0.25], ["Ta", "8f", 0, 0.1333, 0.56], ["N", "4c", 0, 0.763, 0.25], ["N", "8f", 0, 0.047, 0.1188], ["N", "8f", 0, 0.3079, 0.0741]], "relaxed_in": "r²SCAN", "starting_structure": "a measured one from the Crystallography Open Database"}, "values": {"band_gap_by_PBE0_in_eV": 2.95}, "notes_on_the_results": {"notes": ["Band gap (PBE0): 2.95 eV, indirect, from a point near k = (0.29, 0, 0) to the zone-boundary point k = (0, 1, 0). The least direct gap is 3.16 eV, at a point near k = (0, 0.5, 0). r²SCAN's own gap is 1.60 eV, and its least direct gap is 1.84 eV. Here k is in the reciprocal axes of the conventional cell."]}, "run_times": {"this_calculation": ["PBE0 single point with band energies (16 atoms, 81 k-points, bands at 10 k-points): 4.0 min on 16 vCPUs (Intel Xeon)."]}}